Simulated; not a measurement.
{"formula": "MgZr2Pd9", "space_group": "P4/mmm", "property": "electric field gradients and quadrupole couplings", "method": {"name": "r²SCAN", "program": "our DFT code", "known_error": "In our tests on 74 crystals, 83 quadrupole couplings of various elements lay typically 10% from the measured ones, and within 25% four times in five, though small ones can be far off."}, "notes": ["The gradients are for atoms at rest. Vzz is the tensor's principal value of largest size. A coupling is the size of eQVzz/h, for the isotope's tabulated quadrupole moment Q (Stone, IAEA, INDC(NDS)-0833, 2021). A site's number counts its element's sites in the structure's order."], "caution": "Some of these results are doubtful; see the notes after them.", "values": {"sites": {"Mg": {"Vzz_1e21_V_per_m2": 0.15, "asymmetry": 0.0, "Vzz_axis": "along c", "isotope": "25Mg", "quadrupole_coupling_size_MHz": 0.706, "highest_NQR_line_MHz": 0.212}, "Zr": {"Vzz_1e21_V_per_m2": -0.19, "asymmetry": 0.0, "isotope": "91Zr", "quadrupole_coupling_size_MHz": 0.826, "highest_NQR_line_MHz": 0.248}, "Pd1": {"Vzz_1e21_V_per_m2": -4.67, "asymmetry": 0.0, "isotope": "105Pd", "quadrupole_coupling_size_MHz": 74.6, "highest_NQR_line_MHz": 22.4}, "Pd2": {"Vzz_1e21_V_per_m2": -8.89, "asymmetry": 0.17, "isotope": "105Pd", "quadrupole_coupling_size_MHz": 142, "highest_NQR_line_MHz": 42.3}, "Pd3": {"Vzz_1e21_V_per_m2": -9.87, "asymmetry": 0.0, "isotope": "105Pd", "quadrupole_coupling_size_MHz": 158, "highest_NQR_line_MHz": 47.3}, "Pd4": {"Vzz_1e21_V_per_m2": -8.42, "asymmetry": 0.14, "isotope": "105Pd", "quadrupole_coupling_size_MHz": 134, "highest_NQR_line_MHz": 40.1}}}, "structure": {"cell": {"a": 3.989, "c": 11.888}, "sites": [["Mg", "1a", 0, 0, 0], ["Zr", "2g", 0, 0, 0.3269], ["Pd", "1c", 0.5, 0.5, 0], ["Pd", "2e", 0, 0.5, 0.5], ["Pd", "2h", 0.5, 0.5, 0.3343], ["Pd", "4i", 0, 0.5, 0.1668]], "relaxed_in": "r²SCAN", "starting_structure": "a calculated one from the Alexandria database"}, "ground_state": {"method": "r²SCAN", "program": "our DFT code", "energy_above_hull_meV_per_atom": 0, "magnetic_order": "none"}, "notes_on_the_results": {"notes": ["At Mg, a coarser mesh of k-points changes the gradient by 7%.", "The gradient at Pd1, Pd2, Pd3 and Pd4 is what is left of large parts that cancel. In our repeats of gradients over 0.3 × 10²¹ V/m² that passed our other checks, our DFT code's and VASP's sizes differed by over a quarter at 3 of 36 sites of Pd and 12 of 55 of Pt.", "At Zr, Pd1, Pd2, Pd3 and Pd4, a coarser mesh of k-points may change the gradient by up to a quarter, or by 0.04 × 10²¹ V/m² where it is small."]}, "run_times": {"this_property": ["Our DFT code, r²SCAN single point with electric field gradients (12 atoms, 968 k-points): 11 s on 16 vCPUs (AMD EPYC).", "Our DFT code, r²SCAN single point with electric field gradients (12 atoms, 486 k-points): 21 s on 4 vCPUs (AMD EPYC).", "Together these used 4.3 vCPU-minutes."]}}